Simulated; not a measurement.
{"subject": "Diffusion of F along the Σ19 (331)[1-10] symmetric tilt boundary of Al (fcc)", "series": ["Solutes and the host's own atoms diffusing along the Σ19 (331)[1-10] symmetric tilt boundary of Al (fcc), in which the moving element changes", "Diffusion of F along grain boundaries of Al (fcc), in which the boundary changes", "Diffusion of F along the Σ19 (331)[1-10] symmetric tilt boundary of metals, in which the host changes"], "method": "Plane-wave PAW r²SCAN, at a cutoff of 570 eV, with no spin–orbit coupling, zero-point energy, tunnelling or entropy. The periodic cell has 150 sites and one defect, 9.4 Å from its images. Its size is fixed, as are the atoms at its second boundary, 14.2 Å away. The perfect crystal's cell has 108 sites, and meshes that are about as dense. A learned potential proposed the defect's forms and the hops between them, some of several atoms at once, within about 4.5 Å of the boundary. An optimiser of ours then relaxed on r²SCAN's forces the forms that might be lowest, and the forms and saddles of the lowest routes, aiming at 0.03 eV/Å, on 4 k-points and with a Gaussian smearing of 0.25 eV. Those runs had no spin. It passed by those of the host's hops that the potential, corrected by the case's DFT results, put about 0.3 eV or more under their route's top. For some lesser hop it found only a path that stays under the route's top, and no saddle. Hops in which atoms pass from site to site in a ring round the cell were left out. Each relaxed hop was traced from end to end, in steps that move no atom by more than about 1 Å, so a short one may have no points but its ends and its top. No frequencies were calculated. Each energy is a single point on 22 k-points, with a search for lower electronic states, extrapolated from a smearing of 0.15 eV. There the program solves a few k-points and interpolates to the rest, and the search's trials take a coarser mesh. The other methods are such single points on r²SCAN's deciding structures, on 22 k-points, scaled to their own volume of Al: PBEsol (510 eV, lengths × 1.0048) and RPBE (510 eV, lengths × 1.0177). Lengths, charges and moments are r²SCAN's. A route is a chain of hops that carries F on without end, at least partly along the named direction, and its migration barrier is its highest point over that defect's lowest form. A guest and its vacancy or extra atom travel together, within about half the cell's width, so routes on which they part are left out. Each activation energy counts from the lowest state in its own cell, so where the boundary binds the mover it can have a higher one than the crystal and still carry more. An activation energy adds the cost of forming that defect from the lowest state of F in the same cell, with the host's atoms taken from or given to the perfect crystal.", "known_errors": "In random cases without a gap, a second search, twice as hard and on another potential, changed the easiest direction's value by 0.03 eV on average (2% of the mean value), and by over 0.1 eV in 4 of 32, and the other direction's by 0.02 eV on average (1% of the mean value), and by over 0.1 eV in 3 of 32. In tests, mostly of metals' grain boundaries, a new search in a cell of about twice the area changed the easiest direction's value by 0.15 eV on average (8% of the mean value), and by over 0.1 eV in 7 of 12, and the other direction's by 0.13 eV on average (6% of the mean value), and by over 0.1 eV in 3 of 11. One ordered boundary or interface at 0 K isn't a real one, which is more disordered and has many routes.", "lab_check": "This sort missed its lab check, of activation energies in metals. Differences between guests in one metal were off by 0.41 eV, or 148% of their measured size. Differences between metals' self-diffusion were off by 0.50 eV, or 54% of their measured size. Most guests' measurements are of the triple product, which includes segregation, and were compared with the route's top over the guest in the perfect crystal. The median of three of our higher-energy boundaries stood for a polycrystal. Each was taken in its easiest direction, though a real polycrystal needs the harder ones too.", "clean_boundary": {"method": "r²SCAN", "crystal": "fcc", "sigma": 19, "disorientation_deg": 26.53, "energy_J_m2": 0.6, "excess_volume_A": 0.47, "work_of_separation_J_m2": 1.59, "roomiest_hole_radius_A": 2.24, "roomiest_hole_radius_in_the_bulk_A": 2.0, "repeat_in_coincidence_cells": 1, "found_by": "A search of 1,290 trials on interatomic potentials, ranked by the learned PET-MAD, varied the grains' slide, the boundary's number of atoms and its repeat, at the crystal's composition. r²SCAN relaxed the lowest candidates, and this is the lowest of those that ended soundly, or the simplest that ties with it. Another form lies within 3% of its energy."}, "in_the_perfect_crystal": [{"defect": "F on a site", "searched": {"PET-MAD": {"starts": 5, "forms": 1}, "r²SCAN": {"forms": 1}}, "forms": [{"form": "A", "F": {"neighbours_A": {"Al": [1.94, 1.94, 1.94]}, "next_atom_beyond_those_A": 3.23, "Voronoi_volume_A3": 14.9, "from_the_nearest_Al_site_A": 1.55}, "over_the_lowest_form_eV": {"r²SCAN": 0.0}}], "lowest_form_over_the_lowest_state_of_F_here_eV": {"r²SCAN": 0.0, "PBEsol": 0.0, "RPBE": 0.0}}, {"defect": "F in place of Al, with one Al vacancy", "searched": {"PET-MAD": {"starts": 20, "forms": 9, "paths": 251}, "r²SCAN": {"forms": 3, "paths": 5, "further_tops_looked_at": 5}}, "forms": [{"form": "A", "F": {"neighbours_A": {"Al": [1.83, 1.83]}, "next_atom_beyond_those_A": 3.18, "Voronoi_volume_A3": 18.3, "from_the_nearest_Al_site_A": 1.66}, "emptiest_Al_site_before_it_was_emptied": {"neighbours_A": {"Al": [2.82, 2.82, 2.82, 2.82, 2.82, 2.82, 2.82, 2.82, 2.82, 2.82, 2.82, 2.82]}, "next_atom_beyond_those_A": 3.99, "Voronoi_volume_A3": 15.9}, "nearest_atom_to_that_site_now_A": 1.66, "F_to_that_A": 1.66, "over_the_lowest_form_eV": {"r²SCAN": 0.0}}], "lowest_form_over_the_lowest_state_of_F_here_eV": {"r²SCAN": 0.1, "PBEsol": 0.21, "RPBE": 0.05}, "main_hops": [{"hop": 1, "between_forms": ["A", "A"], "atoms_that_move_A": [["Al", 2.83]], "Al_at_the_top": {"neighbours_A": {"F": [1.89]}, "next_atom_beyond_those_A": 2.55, "Voronoi_volume_A3": 18.1}, "top_over_its_two_ends_eV": {"r²SCAN": [1.01, 1.01]}, "top_over_the_lowest_form_eV": {"r²SCAN": 1.01}}], "lowest_route_in_any_direction": {"hops_in_a_repeat": 6, "repeat_A": 2.83, "highest_hop": 1, "migration_barrier_eV": {"r²SCAN": 1.01, "PBEsol": 0.84, "RPBE": 0.87}}}, {"defect": "F as an interstitial", "searched": {"PET-MAD": {"starts": 19, "forms": 1, "paths": 5}, "r²SCAN": {"forms": 1, "paths": 1}}, "forms": [{"form": "A", "F": {"neighbours_A": {"Al": [1.99, 2.0, 2.0, 2.0]}, "next_atom_beyond_those_A": 3.3, "Voronoi_volume_A3": 11.7}, "over_the_lowest_form_eV": {"r²SCAN": 0.0}}], "lowest_form_over_the_lowest_state_of_F_here_eV": {"r²SCAN": 0.3, "PBEsol": 0.15, "RPBE": 0.28}, "main_hops": [{"hop": 1, "between_forms": ["A", "A"], "atoms_that_move_A": [["F", 2.0]], "F_at_the_top": {"neighbours_A": {"Al": [1.79, 1.79]}, "next_atom_beyond_those_A": 2.63, "Voronoi_volume_A3": 11.7}, "top_over_its_two_ends_eV": {"r²SCAN": [0.57, 0.57]}, "top_over_the_lowest_form_eV": {"r²SCAN": 0.57}}], "lowest_route_in_any_direction": {"hops_in_a_repeat": 2, "repeat_A": 2.83, "highest_hop": 1, "migration_barrier_eV": {"r²SCAN": 0.57, "PBEsol": 0.49, "RPBE": 0.43}}}], "at_the_boundary": [{"defect": "F on a site", "searched": {"PET-MAD": {"starts": 21, "forms": 6}, "r²SCAN": {"forms": 4}}, "forms": [{"form": "A", "F": {"height_A": 0.25, "neighbours_A": {"Al": [1.84, 1.89]}, "next_atom_beyond_those_A": 2.55, "Voronoi_volume_A3": 18.5, "from_the_nearest_Al_site_A": 1.66}, "over_the_lowest_form_eV": {"r²SCAN": 0.0}}, {"form": "B", "F": {"height_A": 0.64, "neighbours_A": {"Al": [1.84, 1.94]}, "next_atom_beyond_those_A": 2.76, "Voronoi_volume_A3": 16.4, "from_the_nearest_Al_site_A": 1.13}, "over_the_lowest_form_eV": {"r²SCAN": 0.05}}], "lowest_form_over_the_lowest_state_of_F_here_eV": {"r²SCAN": 0.0, "PBEsol": 0.08, "RPBE": 0.0}}, {"defect": "F in place of Al, with one Al vacancy", "searched": {"PET-MAD": {"starts": 110, "forms": 136, "paths": 840}, "r²SCAN": {"forms": 54, "paths": 28, "further_tops_looked_at": 86}}, "forms": [{"form": "A", "F": {"height_A": 0.01, "neighbours_A": {"Al": [1.84, 1.85]}, "next_atom_beyond_those_A": 3.42, "Voronoi_volume_A3": 21.1, "from_the_nearest_Al_site_A": 1.72}, "emptiest_Al_site_before_it_was_emptied": {"height_A": 0.0, "neighbours_A": {"Al": [2.82, 2.82, 2.89, 2.89, 2.89, 2.89, 2.93, 2.93, 2.93, 2.93, 3.03, 3.03]}, "next_atom_beyond_those_A": 4.14, "Voronoi_volume_A3": 17.8}, "nearest_atom_to_that_site_now_A": 1.73, "F_to_that_A": 1.73, "over_the_lowest_form_eV": {"r²SCAN": 0.0}}, {"form": "B", "F": {"height_A": 0.73, "neighbours_A": {"Al": [1.85, 1.86]}, "next_atom_beyond_those_A": 3.01, "Voronoi_volume_A3": 17.8, "from_the_nearest_Al_site_A": 1.19}, "emptiest_Al_site_before_it_was_emptied": {"height_A": 1.3, "neighbours_A": {"Al": [2.59, 2.72, 2.74, 2.74, 2.78, 2.78, 2.82, 2.82, 2.93, 2.93]}, "next_atom_beyond_those_A": 3.83, "Voronoi_volume_A3": 16.9}, "nearest_atom_to_that_site_now_A": 2.33, "F_to_that_A": 2.33, "over_the_lowest_form_eV": {"r²SCAN": 0.01}}, {"form": "C", "F": {"height_A": 0.65, "neighbours_A": {"Al": [1.84, 1.9]}, "next_atom_beyond_those_A": 2.76, "Voronoi_volume_A3": 16.5, "from_the_nearest_Al_site_A": 1.16}, "emptiest_Al_site_before_it_was_emptied": {"height_A": 1.3, "neighbours_A": {"Al": [2.59, 2.72, 2.74, 2.74, 2.78, 2.78, 2.82, 2.82, 2.93, 2.93]}, "next_atom_beyond_those_A": 3.83, "Voronoi_volume_A3": 16.9}, "nearest_atom_to_that_site_now_A": 2.2, "F_to_that_A": 5.33, "over_the_lowest_form_eV": {"r²SCAN": 0.32}}, {"form": "D", "F": {"height_A": 0.65, "neighbours_A": {"Al": [1.84, 1.92]}, "next_atom_beyond_those_A": 2.73, "Voronoi_volume_A3": 16.5, "from_the_nearest_Al_site_A": 1.15}, "emptiest_Al_site_before_it_was_emptied": {"height_A": 1.3, "neighbours_A": {"Al": [2.59, 2.72, 2.74, 2.74, 2.78, 2.78, 2.82, 2.82, 2.93, 2.93]}, "next_atom_beyond_those_A": 3.83, "Voronoi_volume_A3": 16.9}, "nearest_atom_to_that_site_now_A": 2.22, "F_to_that_A": 5.42, "over_the_lowest_form_eV": {"r²SCAN": 0.34}}, {"form": "E", "F": {"height_A": 0.52, "neighbours_A": {"Al": [1.8, 1.95]}, "next_atom_beyond_those_A": 3.0, "Voronoi_volume_A3": 18.8, "from_the_nearest_Al_site_A": 1.06}, "emptiest_Al_site_before_it_was_emptied": {"height_A": 0.0, "neighbours_A": {"Al": [2.82, 2.82, 2.89, 2.89, 2.89, 2.89, 2.93, 2.93, 2.93, 2.93, 3.03, 3.03]}, "next_atom_beyond_those_A": 4.14, "Voronoi_volume_A3": 17.8}, "nearest_atom_to_that_site_now_A": 2.1, "F_to_that_A": 2.1, "over_the_lowest_form_eV": {"r²SCAN": 0.54}}], "lowest_form_over_the_lowest_state_of_F_here_eV": {"r²SCAN": 0.21, "PBEsol": 0.34, "RPBE": 0.14}, "main_hops": [{"hop": 1, "between_forms": ["B", "B"], "atoms_that_move_A": [["F", 1.42]], "F_at_the_top": {"height_A": 0.78, "neighbours_A": {"Al": [1.77]}, "next_atom_beyond_those_A": 2.46, "Voronoi_volume_A3": 18.6}, "top_over_its_two_ends_eV": {"r²SCAN": [0.21, 0.21]}, "top_over_the_lowest_form_eV": {"r²SCAN": 0.22}}, {"hop": 2, "between_forms": ["one that isn't listed", "B"], "atoms_that_move_A": [["Al", 2.15]], "Al_at_the_top": {"height_A": 2.02, "neighbours_A": {"Al": [2.59, 2.6, 2.68, 2.69, 2.83, 3.1, 3.17, 3.19, 3.22]}, "next_atom_beyond_those_A": 3.29, "Voronoi_volume_A3": 19.1}, "top_over_the_lowest_form_eV": {"r²SCAN": 0.51}}, {"hop": 3, "between_forms": ["one that isn't listed", "one that isn't listed"], "atoms_that_move_A": [["Al", 2.4]], "Al_at_the_top": {"height_A": 2.29, "neighbours_A": {"Al": [2.59, 2.59, 2.67, 2.69, 2.89, 3.15, 3.16, 3.16, 3.22]}, "next_atom_beyond_those_A": 3.64, "Voronoi_volume_A3": 20.1}, "top_over_the_lowest_form_eV": {"r²SCAN": 0.58}}, {"hop": 4, "between_forms": ["C", "D"], "atoms_that_move_A": [["Al", 2.63]], "Al_at_the_top": {"height_A": 1.18, "neighbours_A": {"Al": [2.56, 2.63, 2.67, 2.7, 2.72, 2.91, 2.92]}, "next_atom_beyond_those_A": 3.51, "Voronoi_volume_A3": 19.2}, "top_over_its_two_ends_eV": {"r²SCAN": [0.28, 0.26]}, "top_over_the_lowest_form_eV": {"r²SCAN": 0.59}}, {"hop": 5, "between_forms": ["one that isn't listed", "one that isn't listed"], "atoms_that_move_A": [["F", 2.25], ["Al", 1.4]], "F_at_the_top": {"height_A": 0.8, "neighbours_A": {"Al": [1.78]}, "next_atom_beyond_those_A": 2.32, "Voronoi_volume_A3": 20.2}, "top_over_the_lowest_form_eV": {"r²SCAN": 0.87}}, {"hop": 6, "between_forms": ["E", "B"], "atoms_that_move_A": [["Al", 2.69], ["F", 1.13]], "F_at_the_top": {"height_A": 0.43, "neighbours_A": {"Al": [1.81, 1.86]}, "next_atom_beyond_those_A": 2.82, "Voronoi_volume_A3": 17.3}, "top_over_its_two_ends_eV": {"r²SCAN": [0.43, 0.96]}, "top_over_the_lowest_form_eV": {"r²SCAN": 0.97}}], "lowest_route_along_[1-10]": {"hops_in_a_repeat": 13, "repeat_A": {"[1-10]": 2.83, "[11-6]": 0.0}, "highest_hop": 4, "migration_barrier_eV": {"r²SCAN": 0.59, "PBEsol": 0.52, "RPBE": 0.53}}, "lowest_route_along_[11-6]": {"hops_in_a_repeat": 9, "repeat_A": {"[1-10]": 1.41, "[11-6]": 6.16}, "highest_hop": 6, "migration_barrier_eV": {"r²SCAN": 0.97, "PBEsol": 0.92, "RPBE": 0.9}}}, {"defect": "F as an interstitial", "searched": {"PET-MAD": {"starts": 67, "forms": 19, "paths": 121}, "r²SCAN": {"forms": 8, "paths": 10, "further_tops_looked_at": 3}}, "forms": [{"form": "A", "F": {"height_A": 0.2, "neighbours_A": {"Al": [1.95, 1.95, 2.1]}, "next_atom_beyond_those_A": 2.58, "Voronoi_volume_A3": 14.6}, "over_the_lowest_form_eV": {"r²SCAN": 0.0}}, {"form": "B", "F": {"height_A": 0.0, "neighbours_A": {"Al": [1.8, 1.8]}, "next_atom_beyond_those_A": 2.88, "Voronoi_volume_A3": 14.4}, "over_the_lowest_form_eV": {"r²SCAN": 0.22}}, {"form": "C", "F": {"height_A": 0.94, "neighbours_A": {"Al": [1.85, 2.0, 2.0]}, "next_atom_beyond_those_A": 2.98, "Voronoi_volume_A3": 13.8}, "over_the_lowest_form_eV": {"r²SCAN": 0.23}}, {"form": "D", "F": {"height_A": 0.0, "neighbours_A": {"Al": [1.83, 1.88]}, "next_atom_beyond_those_A": 2.61, "Voronoi_volume_A3": 16.0}, "host_atoms_well_off_their_sites": 1, "over_the_lowest_form_eV": {"r²SCAN": 0.37}}, {"form": "E", "F": {"height_A": 0.0, "neighbours_A": {"Al": [1.8, 1.8]}, "next_atom_beyond_those_A": 3.1, "Voronoi_volume_A3": 17.1}, "host_atoms_well_off_their_sites": 2, "over_the_lowest_form_eV": {"r²SCAN": 0.37}}], "lowest_form_over_the_lowest_state_of_F_here_eV": {"r²SCAN": 0.0, "PBEsol": 0.0, "RPBE": 0.03}, "main_hops": [{"hop": 1, "between_forms": ["A", "A"], "atoms_that_move_A": [["F", 2.75]], "F_at_the_top": {"height_A": 0.93, "neighbours_A": {"Al": [1.9, 1.9, 2.16]}, "next_atom_beyond_those_A": 2.89, "Voronoi_volume_A3": 14.4}, "top_over_its_two_ends_eV": {"r²SCAN": [0.35, 0.35]}, "top_over_the_lowest_form_eV": {"r²SCAN": 0.35}}, {"hop": 2, "between_forms": ["A", "D"], "atoms_that_move_A": [["Al", 1.75]], "Al_at_the_top": {"height_A": 0.11, "neighbours_A": {"F": [1.84]}, "next_atom_beyond_those_A": 2.57, "Voronoi_volume_A3": 17.1}, "top_over_its_two_ends_eV": {"r²SCAN": [0.53, 0.16]}, "top_over_the_lowest_form_eV": {"r²SCAN": 0.53}}, {"hop": 3, "between_forms": ["C", "A"], "atoms_that_move_A": [["F", 2.07]], "F_at_the_top": {"height_A": 0.57, "neighbours_A": {"Al": [1.74]}, "next_atom_beyond_those_A": 2.58, "Voronoi_volume_A3": 14.7}, "top_over_its_two_ends_eV": {"r²SCAN": [0.34, 0.56]}, "top_over_the_lowest_form_eV": {"r²SCAN": 0.56}}, {"hop": 4, "between_forms": ["B", "E"], "atoms_that_move_A": [["F", 1.86], ["Al", 1.46], ["Al", 1.45]], "F_at_the_top": {"height_A": 0.0, "neighbours_A": {"Al": [1.73, 1.73]}, "next_atom_beyond_those_A": 2.93, "Voronoi_volume_A3": 15.2}, "top_over_its_two_ends_eV": {"r²SCAN": [0.54, 0.4]}, "top_over_the_lowest_form_eV": {"r²SCAN": 0.76}}, {"hop": 5, "between_forms": ["D", "E"], "atoms_that_move_A": [["F", 1.88], ["Al", 1.69]], "F_at_the_top": {"height_A": 0.13, "neighbours_A": {"Al": [1.87, 2.12, 2.24, 2.51]}, "next_atom_beyond_those_A": 3.07, "Voronoi_volume_A3": 14.2}, "top_over_its_two_ends_eV": {"r²SCAN": [0.4, 0.4]}, "top_over_the_lowest_form_eV": {"r²SCAN": 0.76}}], "lowest_route_along_[1-10]": {"hops_in_a_repeat": 1, "repeat_A": {"[1-10]": 2.82, "[11-6]": 0.0}, "highest_hop": 1, "migration_barrier_eV": {"r²SCAN": 0.35, "PBEsol": 0.3, "RPBE": 0.28}}, "lowest_route_along_[11-6]": {"hops_in_a_repeat": 5, "repeat_A": {"[1-10]": 1.41, "[11-6]": 6.16}, "highest_hop": 5, "migration_barrier_eV": {"r²SCAN": 0.76, "PBEsol": 0.74, "RPBE": 0.62}}}], "result": {"in the perfect crystal": {"carried_in_r²SCAN_by": "F as an interstitial", "activation_energy_eV": {"r²SCAN": 0.86, "PBEsol": 0.64, "RPBE": 0.71}}, "along [1-10]": {"carried_in_r²SCAN_by": "F as an interstitial", "activation_energy_eV": {"r²SCAN": 0.35, "PBEsol": 0.3, "RPBE": 0.31}}, "along [11-6]": {"carried_in_r²SCAN_by": "F as an interstitial", "activation_energy_eV": {"r²SCAN": 0.76, "PBEsol": 0.74, "RPBE": 0.65}}, "segregation_energy_eV_negative_if_bound": {"r²SCAN": -0.69, "PBEsol": -0.65, "RPBE": -0.59}, "easiest_top_over_the_lowest_state_in_the_perfect_crystal_eV": {"r²SCAN": -0.34, "PBEsol": -0.35, "RPBE": -0.28}, "easiest_direction_less_the_perfect_crystal_eV": {"r²SCAN": -0.52, "PBEsol": -0.34, "RPBE": -0.4}, "agreement": "The methods agree on the sign. In r²SCAN, PBEsol and RPBE the activation energy is lower along the boundary. They span 0.18 eV, or 35% of the largest.", "with_the_segregation_energy_counted": {"about": "That difference plus the segregation energy is the change in the activation energy of the flux of F, while it's dilute and in equilibrium with the perfect crystal. A strongly bound one soon fills its sites, and then gains less.", "easiest_direction_less_the_perfect_crystal_eV": {"r²SCAN": -1.21, "PBEsol": -0.99, "RPBE": -0.99}, "agreement": "The methods agree on the sign. In r²SCAN, PBEsol and RPBE that flux has a lower activation energy along the boundary. They span 0.22 eV, or 18% of the largest."}, "log10_rates": {"about": "The common logarithm of (kT/h) exp(−E/kT), per second, with that activation energy as E. The prefactor is assumed, and entropies and correlation are left out, so it may be off by a few powers of ten.", "at_100_C": {"easiest direction": {"r²SCAN": 8.2, "PBEsol": 8.8, "RPBE": 8.7, "spread": 0.6}, "perfect crystal": {"r²SCAN": 1.3, "PBEsol": 4.2, "RPBE": 3.3, "spread": 2.9}}, "at_400_C": {"easiest direction": {"r²SCAN": 10.5, "PBEsol": 10.9, "RPBE": 10.8, "spread": 0.4}, "perfect crystal": {"r²SCAN": 6.7, "PBEsol": 8.4, "RPBE": 7.8, "spread": 1.7}}}}, "structures": {"of": "F as an interstitial, at the boundary, relaxed in r²SCAN", "cell_A": [[7.0616, -6.1562, 0.0], [7.0616, 6.1562, 0.0], [0.0, 0.0, 28.4413]], "boundary_at_z_A": 14.22, "symbols": "Al Al Al Al Al Al Al Al Al Al Al Al Al Al Al Al Al Al Al Al Al Al Al Al Al Al Al Al Al Al Al Al Al Al Al Al Al Al Al Al Al Al Al Al Al Al Al Al Al Al Al Al Al Al Al Al Al Al Al Al Al Al Al Al Al Al Al Al Al Al Al Al Al Al Al Al Al Al Al Al Al Al Al Al Al Al Al Al Al Al Al Al Al Al Al Al Al Al Al Al Al Al Al Al Al Al Al Al Al Al Al Al Al Al Al Al Al Al Al Al Al Al Al Al Al Al Al Al Al Al Al Al Al Al Al Al Al Al Al Al Al Al Al Al Al Al Al Al Al Al F", "lowest_form_A": [[1.41, 4.58, 0.0], [1.41, 0.63, 1.3], [0.0, 2.94, 1.92], [0.0, 2.94, 26.52], [1.41, 0.63, 27.14], [4.24, 4.58, 0.0], [4.24, 0.63, 1.3], [2.82, 2.94, 1.92], [2.82, 2.94, 26.52], [4.24, 0.63, 27.14], [7.06, 4.58, 0.0], [7.06, 0.63, 1.3], [5.65, 2.94, 1.92], [5.65, 2.94, 26.52], [7.06, 0.63, 27.14], [9.89, 4.58, 0.0], [9.89, 0.63, 1.3], [8.47, 2.94, 1.92], [8.47, 2.94, 26.52], [9.89, 0.63, 27.14], [12.71, 4.58, 0.0], [12.71, 0.63, 1.3], [11.3, 2.94, 1.92], [11.3, 2.94, 26.52], [12.71, 0.63, 27.14], [1.41, 5.14, 2.97], [1.42, 1.31, 3.92], [0.0, 3.56, 4.77], [1.42, 5.83, 5.71], [1.42, 1.95, 6.63], [0.01, 4.22, 7.52], [0.02, 0.33, 8.48], [1.44, 2.6, 9.34], [0.01, 4.89, 10.22], [0.04, 1.02, 11.26], [1.44, 3.32, 11.97], [0.05, 5.51, 12.91], [-0.14, 1.41, 14.2], [0.04, 5.52, 15.53], [1.44, 3.29, 16.38], [0.03, 1.01, 17.2], [0.02, 4.88, 18.21], [1.44, 2.6, 19.08], [0.02, 0.33, 19.96], [0.01, 4.22, 20.92], [1.42, 1.95, 21.8], [1.42, 5.83, 22.73], [0.0, 3.56, 23.67], [1.42, 1.31, 24.52], [1.41, 5.14, 25.48], [4.24, 5.14, 2.97], [4.24, 1.31, 3.92], [2.83, 3.56, 4.77], [4.24, 5.84, 5.71], [4.24, 1.96, 6.65], [2.84, 4.22, 7.52], [2.84, 0.34, 8.48], [4.25, 2.61, 9.42], [2.87, 4.89, 10.22], [2.85, 1.02, 11.26], [4.25, 3.19, 12.27], [2.84, 5.51, 12.91], [3.04, 1.42, 14.2], [2.85, 5.52, 15.53], [4.27, 3.19, 16.19], [2.86, 1.01, 17.2], [2.86, 4.88, 18.21], [4.26, 2.61, 19.04], [2.84, 0.34, 19.96], [2.84, 4.22, 20.92], [4.25, 1.96, 21.79], [4.25, 5.83, 22.73], [2.83, 3.56, 23.67], [4.24, 1.31, 24.52], [4.24, 5.14, 25.48], [7.06, 5.14, 2.97], [7.07, 1.31, 3.92], [5.65, 3.56, 4.78], [7.07, 5.83, 5.72], [7.07, 1.96, 6.65], [5.66, 4.22, 7.54], [5.65, 0.35, 8.47], [7.08, 2.61, 9.42], [5.68, 4.86, 10.27], [5.68, 1.01, 11.23], [7.1, 3.21, 12.28], [5.64, 5.47, 12.91], [5.75, 1.59, 14.22], [5.65, 5.48, 15.53], [7.09, 3.21, 16.17], [5.68, 1.0, 17.22], [5.68, 4.85, 18.17], [7.09, 2.61, 19.03], [5.66, 0.34, 19.97], [5.66, 4.21, 20.9], [7.07, 1.96, 21.79], [7.07, 5.83, 22.73], [5.65, 3.56, 23.66], [7.06, 1.31, 24.52], [7.06, 5.14, 25.47], [9.89, 5.14, 2.97], [9.89, 1.31, 3.92], [8.48, 3.56, 4.78], [9.9, 5.83, 5.72], [9.9, 1.96, 6.65], [8.49, 4.22, 7.54], [8.49, 0.35, 8.46], [9.91, 2.61, 9.42], [8.5, 4.87, 10.28], [8.5, 1.02, 11.23], [9.92, 3.21, 12.27], [8.51, 5.52, 12.93], [8.51, 1.6, 14.22], [8.51, 5.5, 15.53], [9.92, 3.21, 16.17], [8.51, 1.02, 17.22], [8.5, 4.86, 18.17], [9.91, 2.61, 19.03], [8.49, 0.34, 19.98], [8.49, 4.22, 20.9], [9.9, 1.96, 21.79], [9.9, 5.83, 22.73], [8.48, 3.56, 23.66], [9.89, 1.31, 24.52], [9.89, 5.14, 25.47], [12.71, 5.14, 2.97], [12.71, 1.31, 3.92], [11.3, 3.56, 4.78], [12.72, 5.83, 5.71], [12.73, 1.96, 6.65], [11.32, 4.21, 7.54], [11.33, 0.35, 8.47], [12.74, 2.61, 9.42], [11.32, 4.86, 10.27], [11.33, 1.01, 11.23], [12.76, 3.19, 12.27], [11.38, 5.47, 12.91], [11.27, 1.59, 14.22], [11.37, 5.48, 15.53], [12.75, 3.19, 16.19], [11.33, 1.0, 17.22], [11.32, 4.85, 18.17], [12.74, 2.61, 19.04], [11.33, 0.34, 19.98], [11.32, 4.21, 20.9], [12.73, 1.96, 21.8], [12.72, 5.83, 22.73], [11.3, 3.56, 23.66], [12.71, 1.31, 24.52], [12.71, 5.14, 25.47], [1.45, 2.51, 14.42]], "top_of_the_easiest_route_A": [[1.41, 4.58, 0.0], [1.41, 0.63, 1.3], [0.0, 2.94, 1.92], [0.0, 2.94, 26.52], [1.41, 0.63, 27.14], [4.24, 4.58, 0.0], [4.24, 0.63, 1.3], [2.82, 2.94, 1.92], [2.82, 2.94, 26.52], [4.24, 0.63, 27.14], [7.06, 4.58, 0.0], [7.06, 0.63, 1.3], [5.65, 2.94, 1.92], [5.65, 2.94, 26.52], [7.06, 0.63, 27.14], [9.89, 4.58, 0.0], [9.89, 0.63, 1.3], [8.47, 2.94, 1.92], [8.47, 2.94, 26.52], [9.89, 0.63, 27.14], [12.71, 4.58, 0.0], [12.71, 0.63, 1.3], [11.3, 2.94, 1.92], [11.3, 2.94, 26.52], [12.71, 0.63, 27.14], [1.42, 5.13, 2.96], [1.43, 1.29, 3.92], [0.02, 3.53, 4.77], [1.44, 5.79, 5.71], [1.44, 1.91, 6.64], [0.04, 4.16, 7.53], [0.05, 0.28, 8.46], [1.47, 2.54, 9.39], [0.06, 4.79, 10.26], [0.06, 0.93, 11.21], [1.47, 3.15, 12.18], [0.08, 5.44, 12.92], [0.05, 1.62, 14.17], [0.02, 5.64, 15.53], [1.32, 3.39, 16.32], [0.04, 1.12, 17.2], [-0.02, 4.96, 18.2], [1.43, 2.69, 19.06], [0.03, 0.41, 19.98], [0.01, 4.27, 20.92], [1.42, 2.01, 21.81], [1.42, 5.87, 22.73], [0.0, 3.59, 23.66], [1.41, 1.34, 24.53], [1.41, 5.15, 25.48], [4.24, 5.13, 2.97], [4.25, 1.29, 3.92], [2.84, 3.53, 4.77], [4.26, 5.79, 5.71], [4.27, 1.91, 6.64], [2.86, 4.16, 7.53], [2.87, 0.28, 8.44], [4.29, 2.54, 9.39], [2.88, 4.79, 10.26], [2.89, 0.9, 11.16], [4.32, 3.15, 12.16], [2.9, 5.45, 12.95], [2.88, 1.41, 13.89], [2.85, 5.75, 15.55], [4.37, 3.41, 16.36], [2.84, 0.99, 17.38], [2.84, 4.94, 18.16], [4.24, 2.69, 19.06], [2.83, 0.38, 20.02], [2.83, 4.28, 20.9], [4.24, 2.0, 21.8], [4.24, 5.87, 22.73], [2.83, 3.59, 23.66], [4.24, 1.34, 24.52], [4.23, 5.15, 25.48], [7.07, 5.13, 2.97], [7.08, 1.29, 3.92], [5.67, 3.53, 4.77], [7.09, 5.79, 5.71], [7.1, 1.91, 6.64], [5.69, 4.16, 7.53], [5.7, 0.28, 8.45], [7.12, 2.54, 9.39], [5.71, 4.79, 10.26], [5.72, 0.92, 11.19], [7.13, 3.15, 12.19], [5.72, 5.45, 12.93], [5.76, 1.54, 14.08], [5.68, 5.66, 15.54], [7.09, 3.3, 16.06], [5.65, 1.13, 17.19], [5.7, 4.98, 18.21], [7.05, 2.68, 19.03], [5.64, 0.41, 19.96], [5.66, 4.27, 20.92], [7.06, 2.0, 21.79], [7.07, 5.87, 22.73], [5.65, 3.58, 23.66], [7.06, 1.33, 24.52], [7.06, 5.15, 25.47], [9.89, 5.13, 2.96], [9.9, 1.29, 3.92], [8.49, 3.53, 4.77], [9.91, 5.8, 5.7], [9.92, 1.9, 6.64], [8.51, 4.16, 7.52], [8.52, 0.28, 8.47], [9.94, 2.54, 9.4], [8.53, 4.79, 10.24], [8.55, 0.93, 11.22], [9.95, 3.14, 12.21], [8.52, 5.4, 12.9], [8.54, 1.64, 14.18], [8.52, 5.66, 15.51], [9.91, 3.31, 16.12], [8.47, 1.15, 17.22], [8.48, 4.89, 18.16], [9.9, 2.68, 19.04], [8.48, 0.4, 19.97], [8.48, 4.26, 20.91], [9.89, 2.0, 21.79], [9.89, 5.86, 22.75], [8.47, 3.58, 23.66], [9.88, 1.33, 24.52], [9.89, 5.15, 25.48], [12.72, 5.13, 2.97], [12.72, 1.29, 3.92], [11.32, 3.53, 4.77], [12.74, 5.79, 5.7], [12.74, 1.91, 6.64], [11.34, 4.16, 7.52], [11.34, 0.28, 8.47], [12.76, 2.54, 9.39], [11.36, 4.78, 10.24], [11.36, 0.93, 11.23], [12.78, 3.14, 12.2], [11.39, 5.4, 12.9], [11.36, 1.64, 14.19], [11.31, 5.65, 15.52], [12.7, 3.31, 16.11], [11.33, 1.14, 17.24], [11.32, 4.89, 18.17], [12.74, 2.68, 19.04], [11.31, 0.4, 19.97], [11.31, 4.26, 20.91], [12.72, 2.0, 21.79], [12.71, 5.87, 22.73], [11.3, 3.58, 23.66], [12.71, 1.33, 24.52], [12.71, 5.16, 25.47], [3.04, 2.82, 15.15]]}, "run_times": ["search for forms and paths on the learned potential PET-MAD, 31 runs (107 to 151 atoms): 1 to 3,301 s each on 8 vCPUs (AMD EPYC, AMD EPYC 9755, Intel Xeon).", "search for forms and paths on the learned potential PET-MAD, 2 runs (149 to 151 atoms): 3,256 to 11,650 s each on 16 vCPUs (AMD EPYC 9755).", "force constants on the learned potential PET-MAD, from which DFT's optimiser starts, 29 runs (149 to 151 atoms): 64 to 454 s each on 8 vCPUs (AMD EPYC 9755).", "r²SCAN relaxations of forms, paths and saddles in the DFT code, 37 runs (149 to 151 atoms): 9 to 141 s each on one H100.", "r²SCAN single point, with a search for lower electronic states, in the DFT code, 24 runs (149 to 151 atoms): 21 to 42 s each on one H100.", "PBEsol stresses of the perfect crystal, for its lattice, in the DFT code (1 atoms): 4 s on 16 vCPUs (AMD EPYC).", "PBEsol single point, with a search for lower electronic states, in the DFT code, 13 runs (107 to 151 atoms): 15 to 31 s each on one H100.", "RPBE stresses of the perfect crystal, for its lattice, in the DFT code (1 atoms): 4 s on 16 vCPUs (AMD EPYC).", "RPBE single point, with a search for lower electronic states, in the DFT code, 12 runs (149 to 151 atoms): 17 to 30 s each on one H100.", "r²SCAN relaxations of forms, paths and saddles in the DFT code, 10 runs (107 to 109 atoms): 70 to 325 s each on 8 vCPUs (AMD EPYC).", "r²SCAN single point, with a search for lower electronic states, in the DFT code (108 atoms): 18 s on one H200.", "PBEsol single point, with a search for lower electronic states, in the DFT code, 2 runs (107 to 108 atoms): 12 to 13 s each on one H200.", "RPBE single point, with a search for lower electronic states, in the DFT code, 3 runs (107 to 108 atoms): 12 to 16 s each on one H200.", "r²SCAN single point, with a search for lower electronic states, in the DFT code, 2 runs (107 atoms): 98 to 104 s each on 16 vCPUs (AMD EPYC).", "r²SCAN single point, with a search for lower electronic states, in the DFT code, 3 runs (108 to 109 atoms): 141 to 145 s each on 8 vCPUs (AMD EPYC).", "PBEsol single point, with a search for lower electronic states, in the DFT code, 3 runs (108 to 109 atoms): 65 to 68 s each on 8 vCPUs (AMD EPYC).", "RPBE single point, with a search for lower electronic states, in the DFT code, 3 runs (108 to 109 atoms): 78 to 82 s each on 8 vCPUs (AMD EPYC)."]}